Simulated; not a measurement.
{"material": "amorphous La₉₂Hf₈ oxide", "nominal_atomic_percent": {"Hf": 3.15, "La": 36.22, "O": 60.63}, "how_its_cells_were_made": "The learned potential PET-MAD-S 1.6 cooled 6 melts of about 100 atoms (starting temperature 3500 to 4100 K) at 77 to 270 K/ps, with its pressure corrected to DFT's, to 45% of their starting temperature, and then to 300 K in a few ps. VASP, in r²SCAN+rVV10 without spin, then relaxed each glass's atoms and volume at 0 K. Springs kept the hot anions from pairing. So fast a quench leaves more disorder than a real glass has, and the composition may really crystallise or unmix.", "cell": "Number 5 of 6. One cell's values scatter about the glass's.", "atoms_in_the_cell": {"Hf": 3, "La": 36, "O": 60}, "structure": {"method": "A learned potential's quench, last relaxed in r²SCAN+rVV10 by our DFT code.", "cubic_cell_side_angstrom": 11.867, "positions_angstrom": {"Hf": [[7.01, 4.63, 11.37], [5.08, 2.31, 9.93], [8.59, 11.74, 6.1]], "La": [[3.01, 8.74, 5.81], [2.79, 1.92, 6.1], [5.29, 8.18, 10.03], [6.36, 7.19, 6.46], [2.13, 8.27, 0.44], [7.98, 11.41, 0.65], [10.73, 11.24, 3.23], [8.92, 9.59, 9.36], [3.35, 5.49, 3.85], [5.43, 11.07, 7.42], [3.09, 4.9, 11.68], [0.46, 5.38, 6.13], [0.74, 8.06, 8.91], [0.24, 11.1, 6.6], [0.61, 2.98, 3.32], [8.36, 1.38, 9.17], [9.96, 8.05, 6.44], [5.38, 0.08, 3.69], [3.55, 5.4, 8.04], [8.9, 5.31, 8.58], [0.21, 7.42, 2.99], [11.14, 4.9, 0.18], [7.84, 9.3, 3.67], [5.0, 11.21, 0.03], [11.38, 10.8, 11.74], [8.79, 5.65, 3.8], [2.48, 11.3, 9.42], [10.0, 2.75, 6.21], [6.32, 3.37, 6.1], [1.98, 1.7, 0.53], [5.23, 7.73, 2.08], [0.37, 2.44, 9.11], [2.06, 10.92, 3.22], [8.71, 7.62, 0.43], [8.94, 2.47, 2.54], [5.47, 3.25, 2.27]], "O": [[6.86, 10.95, 5.27], [10.82, 6.74, 4.83], [11.02, 6.37, 7.95], [1.91, 9.75, 7.7], [4.52, 5.53, 1.85], [0.46, 3.18, 6.8], [10.19, 0.51, 7.26], [4.33, 8.91, 0.2], [1.12, 5.35, 3.85], [7.73, 11.09, 7.9], [8.14, 7.53, 5.09], [8.92, 5.45, 10.98], [8.52, 4.65, 6.38], [9.37, 11.61, 10.57], [1.63, 0.82, 7.8], [6.3, 6.48, 11.41], [1.09, 3.66, 11.02], [4.79, 7.25, 4.68], [9.75, 0.54, 1.55], [11.12, 3.14, 1.54], [1.15, 6.22, 0.68], [6.17, 10.16, 2.23], [10.37, 3.73, 4.16], [7.66, 4.0, 1.24], [5.22, 3.55, 11.7], [10.23, 6.37, 1.87], [4.77, 2.2, 4.55], [10.99, 9.45, 8.01], [3.66, 0.08, 1.83], [0.55, 9.59, 1.74], [3.72, 1.08, 10.85], [0.81, 9.58, 4.79], [3.59, 3.7, 9.53], [1.1, 0.84, 4.74], [7.3, 9.36, 11.14], [8.14, 7.6, 8.12], [3.77, 11.04, 5.33], [2.71, 7.91, 2.87], [0.7, 0.51, 2.0], [9.33, 9.75, 1.96], [7.02, 3.97, 3.95], [3.16, 6.82, 10.15], [10.4, 8.7, 10.95], [9.66, 10.2, 5.24], [3.04, 4.28, 5.99], [7.48, 7.33, 2.42], [0.75, 0.63, 10.63], [10.01, 3.13, 8.82], [4.89, 1.53, 8.0], [4.91, 8.69, 7.43], [1.35, 9.66, 10.63], [6.99, 3.49, 9.64], [7.79, 1.72, 6.72], [6.81, 1.21, 2.09], [9.37, 0.96, 4.48], [5.71, 5.27, 7.47], [1.95, 6.94, 7.02], [2.68, 3.37, 2.09], [6.5, 0.9, 10.68], [4.71, 10.44, 9.64]]}}, "density": {"method": "The volume that VASP's r²SCAN+rVV10 gave after the learned potential's quench.", "known_error": "It was 4% from the measured density (root mean square) in 45 oxide glasses and dense films.", "g_per_cm3": 6.45}, "thermal_conductivity": {"method": "Calculated by the harmonic theory of Allen and Feldman, in r²SCAN+rVV10 without spin, by our plane-wave PAW DFT code. That relaxed the cell's atoms again at its volume, to 0.003 eV/Å, and found its force constants by perturbation theory, at 500 eV and Γ. They were interpolated to 4×4×4 wavevectors, with the long-ranged forces of the Born charges. A mode's diffusivity sums its couplings to the others by the heat flux, and we gave that sum's delta function a Gaussian's standard deviation of 0.8 meV, which is four spacings of the lower half of the modes. The modes have Bose–Einstein statistics, and the structure is frozen at every temperature. Anharmonicity, the long free paths of sound waves, any electrons' heat and a film's interfaces are left out.", "known_error": "It usually reads low, and it failed its check on films. For about 55 bulk oxide glasses at room temperature, it gave a median 0.8 of the measured value, and 0.65 to 1.1 for eight in ten. About a quarter of those were measured as diffusivities, which we multiplied by our own heat capacities. For 19 oxide and nitride films the median was 0.8 too, but that range was 0.5 to 1.6, and it predicted the changes between one laboratory's films no better than assuming none. In–Zn and In–Ga–Zn oxides read 0.45 to 0.75, and no oxide of Hf or Zr could be checked. Other temperatures are nearly unchecked, and the cold values can be much lower still, as Si₃N₄'s was at 100 K.", "at_300_k_w_per_m_k": 0.731, "along_x_y_and_z_at_300_k_w_per_m_k": [0.737, 0.719, 0.736], "by_temperature_w_per_m_k": {"100 K": 0.45, "150 K": 0.576, "200 K": 0.653, "250 K": 0.7, "300 K": 0.731, "400 K": 0.766, "500 K": 0.784, "600 K": 0.794}}, "dielectric_response": {"method": "Perturbation theory in r²SCAN+rVV10 by our DFT code, on a shifted 2×2×2 mesh, with the ions' part from the harmonic modes at Γ. One soft mode can dominate that part in a cell.", "known_error": "These weren't themselves checked against measurements. In 356 oxide cells both constants were a median 2% above those of a method in VASP, whose static constant erred by about 25% against measured oxides. That one was 1.6 to 1.8 times too high for five of nine films with much La or Zr, and only 0.4 to 0.6 of the four highest measured constants, those of Nb₂O₅, SrTa₂O₆, LaLuO₃ and a bismuth borate.", "electronic_dielectric_constant": 4.33, "static_dielectric_constant": 28.1, "mean_born_charges_e": {"Hf": 4.79, "La": 4.06, "O": -2.68}}, "notes_on_the_results": {"remarks": ["2 of the 6 melts showed Bragg peaks at first, and ended amorphous only when cooled again, faster."]}, "run_times": ["r²SCAN+rVV10 relaxation, perturbation theory with a field and Allen–Feldman sums in our DFT code (99 atoms): 825 s on 16 vCPUs (AMD EPYC)."]}